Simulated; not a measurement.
{"formula": "CaRuIn4", "space_group": "Cmcm", "property": "Mössbauer parameters", "of": {"nucleus": "99Ru"}, "method": {"name": "r²SCAN", "program": "dft", "known_error": "In our tests its isomer shifts missed 11 measured ones by 0.06 mm/s on average, of a range of 1.9."}, "notes": ["The parameters are for atoms at rest. Velocities are for the γ ray of 89.4 keV. The coupling is eQVzz, for the excited level's tabulated quadrupole moment Q of +231 mb (Stone, IAEA, INDC(NDS)-0833, 2021).", "The isomer shift is against Ru metal, from the density at the nucleus by a straight line that is fitted to the measured shifts of 11 sites. Four of those are complex ions, which we calculated in salts of our own choice. We haven't compared this nucleus's calculated couplings with measured ones.", "Spin–orbit coupling is left out, which can move the gradients at and beside In. In our tests it moved some heavy elements' by next to nothing, and Bi's in Bi₂Se₃ by over half."], "structure": {"cell": {"a": 4.435, "b": 16.973, "c": 7.462}, "sites": [["Ca", "4c", 0, 0.3714, 0.25], ["Ru", "4c", 0, 0.7261, 0.25], ["In", "4a", 0, 0, 0], ["In", "4c", 0, 0.5687, 0.25], ["In", "8f", 0, 0.1847, 0.0479]], "relaxed_in": "r²SCAN", "starting_structure": "a calculated one from the Alexandria database"}, "values": {"sites": {"Ru": {"isomer_shift_mm_per_s": -0.49, "quadrupole_coupling_mm_per_s": -0.31, "Vzz_1e21_V_per_m2": -4.05, "asymmetry": 0.34, "Vzz_axis": "along b (towards a neighbouring In)"}}}, "ground_state": {"method": "r²SCAN", "program": "dft", "energy_above_hull_meV_per_atom": 123, "magnetic_order": "none"}, "notes_on_the_results": {"notes": ["By Löwdin's projections, Ru's d orbitals hold 7.70 electrons, and dxy + dx²−y² − (dxz + dyz)/2 − dz² is −0.01, with z along the axis of Vzz. These counts move charge from anions to cations, so they compare only between sites with like neighbours, and to about 0.03 electron. A positive imbalance makes Vzz more positive, but uneven p orbitals, which aren't counted, often outweigh it."]}, "run_times": {"this_property": ["r²SCAN single point with electric field gradients, 2 runs (12 atoms): 16 s (360 k-points) and 21 s (756 k-points) on 16 vCPUs (Intel Xeon).", "r²SCAN single point (12 atoms, 360 k-points): 29 s on 16 vCPUs (Intel Xeon).", "Together these used 18 vCPU-minutes."]}}